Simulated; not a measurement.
{"formula": "SrAg4Zn2", "space_group": "I4/mmm", "property": "optical response and colour of a metal", "method": {"name": "r²SCAN", "program": "dft", "known_error": "In our tests on 21 metals, its reflectance near 633 nm missed the measured one by 4 percentage points in the median, but by 19 to 28 in copper, TiN and AuAl₂, and in an earlier test by 38 in VN."}, "notes": ["The spectrum is that of independent particles, without local fields or spin–orbit coupling. The free electrons' damping isn't calculated, but taken as 0.1 eV. The transitions between bands are smeared by 0.1 eV, and their lifetimes, which would smooth peaks and dips, are left out.", "A reflectance is a flat surface's at normal incidence, and the colour is that of its mirror reflection in daylight. They and ε are means over polarisations. The film is free-standing and has that mean ε, and the sunlight is AM1.5G. The sphere is far smaller than the wavelength, and a value for a range is a mean over photon energy.", "r²SCAN puts the filled d bands of Ag too high, so any transitions from them begin too low, in a true metal by some tenths of an eV.", "The lowest plasmon is taken as the first energy at which ε₁ rises through zero with an ε₂ under 2, or under 5 if that zero is sharp. The strongest peak of energy loss can lie far higher."], "values": {"unscreened_plasma_energy_of_free_electrons_eV": 5.57, "least_unscreened_plasma_energy_over_polarisations_eV": 5.45, "polarisation_of_plasmon_and_onset": "none, as they are those of the mean ε", "lowest_plasmon_eV": 7.22, "interband_onset_eV": null, "reflectance_percent": {"450 nm": 70, "550 nm": 74, "633 nm": 75, "650 nm": 76}, "permittivity_at_633_nm": {"ε1": -17, "ε2": 14}, "interband_ε2": {"0.5 eV": 72, "0.75 eV": 52, "1 eV": 38, "1.25 eV": 27, "1.5 eV": 28, "2 eV": 13, "3 eV": 5.1, "5 eV": 4.2}, "plasmonic_quality_−ε1/ε2_at_633_nm": 1.2, "colour_CIELAB": {"L*": 89, "a*": -1, "b*": 3, "C*": 3}, "sunlight_absorbed_by_an_opaque_piece_percent": 25, "daylight_through_a_10_nm_film_percent": 30, "width_of_hyperbolic_range_eV": 0.0, "absorption_of_a_small_sphere_in_water_um2_per_um3": {"400 to 700 nm": 23, "700 to 1350 nm": 3.5}, "mean_interband_ε2_from_800_to_2500_nm": 40}, "structure": {"cell": {"a": 7.099, "c": 5.345}, "sites": [["Sr", "2a", 0, 0, 0], ["Ag", "8h", 0.3048, 0.3048, 0], ["Zn", "4d", 0, 0.5, 0.25]], "relaxed_in": "r²SCAN", "starting_structure": "a calculated one from the Alexandria database"}, "ground_state": {"method": "r²SCAN", "program": "dft", "energy_above_hull_meV_per_atom": 48, "magnetic_order": "none"}, "notes_on_the_results": {"notes": ["The free electrons' plasma energy is 5.57 eV (5.5 across c and 5.8 along c). With the transitions between bands, the lowest plasmon lies at 7.22 eV, where the mean ε₁ rises through zero and ε₂, with the free electrons' part, is 2.0. By axis, the lowest plasmons are: 7.19 eV across c and none under 8 eV (a zero at 7.41 eV is too damped) along c.", "The mean ε₂ of the transitions between bands is already over 1 at 0.3 eV, the lowest energy that is looked at, so no onset is given. A clear window, in which it stays under 1 just above the plasmon, is looked for only where the plasmon lies under 5 eV.", "At 633 nm, depending on the polarisation, it reflects 72% across c and 81% along c, a contrast of 9 points.", "Between 0.5 and 5 eV, a small sphere of it in water absorbs with its most prominent peak at 4.00 eV, where its cross-section for each volume is 112 μm² per μm³ and ε is −2.7 + 3.1i for the polarisation that absorbs most. The sphere's plasmon needs ε₁ near −3.5 and a small ε₂.", "From 7.20 eV to 7.41 eV, ε₁ is negative for one polarisation and positive for another. But to count as hyperbolic it has to be larger in size than ε₂ in both, and no such range is 0.05 eV wide. Within that stretch it comes nearest at 7.23 eV, where ε is 0.03 + 1.9i across c and −0.03 + 2.2i along c.", "The remaining notes are on the crystal's structure and ground state.", "The crystal's relaxation began in space group Immm with 7 atoms in the primitive cell, and ended within 0.03 Å of the higher symmetry of space group I4/mmm."]}, "run_times": {"this_property": ["r²SCAN single point with independent-particle optics (7 atoms, 8×8×8 k-mesh, 101 bands, k·p interpolation between the k-points): 78 s on 4 vCPUs (AMD EPYC)."]}}